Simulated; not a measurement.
{"material": "amorphous Hf₆₀Y₄₀ oxynitride with 42% N", "family": "amorphous high-κ oxides", "design": {"base": "Hf", "second": "Y", "second_percent": 40, "third": null, "third_percent": 0, "fourth": null, "fourth_percent": 0, "nitrogen": 42}, "nominal_atomic_percent": {"Hf": 24.12, "N": 25.12, "O": 34.68, "Y": 16.08}, "method": "The learned potential PET-MAD-S 1.6 cooled 6 melts of about 100 atoms (starting temperature 4400 to 4500 K) at 97 to 99 K/ps, with its pressure corrected to DFT's, to 45% of their starting temperature, and then to 300 K in a few ps. r²SCAN+rVV10 then relaxed each glass's atoms and volume at 0 K. Springs kept the hot anions from pairing. So fast a quench leaves more disorder than a real glass has, and the composition may really crystallise or unmix. VASP then calculated the cells in r²SCAN+rVV10 at one k-point, without spin. A cell counts as relaxed if no force is over 0.15 eV/Å. A learned potential proposes how the ions follow a strain or a field, and directions in which it slides are pinned. That can leave one cell's modulus a fifth too high. The moduli are Voigt's averages, an upper bound. Neighbours are counted within 1.32 times the cation's usual distance to its three nearest anions, and their means are over the cations. The mean bond length averages each kind of bond's median. The formation energy is from the elements' crystals and molecules, whose runs had their own cutoff and k-meshes, with no correction. The electrons' responses are plain r²SCAN's. The spectrum is of independent electrons on a finer mesh, with the empty bands raised by HSE06's shift. Tauc's line is fitted where α is 30,000 to 200,000 per cm, and no gap is given where it ends well below the cells' lowest transitions. The index is at 633 nm, from ε∞ in a finite field, with that spectrum's dispersion.", "check_against_measurements": {"summary": "Against measurements on dense films and bulk glasses of oxides and oxynitrides, this method's mean error, and its root-mean-square error in a change, were: density 1% low and 5% (45 cases); Young's modulus 18% low and 21% (29 cases); index 1% high and 3% (34 cases); dielectric constant κ 3% low and 37% (76 cases); Tauc gap 13% low and 23% (31 cases, and 1 with no value). Over amorphous materials of all sorts, they were 1% high and 2% for 50 bond lengths, and 1% high and 13% for 53 coordination numbers. No formation energy or thermal conductivity was compared.", "properties": {"density": {"bar": "met", "least_change_taken_as_resolved": "12%"}, "Young's modulus": {"bar": "missed, with an error in a change of 21% (23% among films), against a bar of 11% and 64% for predicting no change", "least_change_taken_as_resolved": "26%"}, "refractive index": {"bar": "missed, with an error in a change of 4.1% among films, against a bar of 3.5% and 19% for predicting no change", "least_change_taken_as_resolved": "7%"}, "dielectric constant κ": {"bar": "missed, with an error in a change of 37% (45% among films), against a bar of 15% and 90% for predicting no change", "least_change_taken_as_resolved": "57%"}, "Tauc gap": {"bar": "missed, with an error in a change of 23%, against a bar of 9% and 39% for predicting no change", "least_change_taken_as_resolved": "26%"}, "mean bond length": {"bar": "missed, with an error in a change of 2.7% among films, against a bar of 2% and 22% for predicting no change", "least_change_taken_as_resolved": "4%"}, "mean coordination number": {"bar": "missed, with an error in a change of 13% (15% among films), against a bar of 10% and 69% for predicting no change", "least_change_taken_as_resolved": "17%"}}}, "density_g_per_cm3": {"mean": 7.896, "standard_error": 0.045, "cells": 6}, "youngs_modulus_gpa": {"mean": 125.495, "standard_error": 3.952, "cells": 6}, "refractive_index": {"mean": 2.333, "standard_error": 0.011, "cells": 4}, "static_dielectric_constant": {"mean": 22.783, "standard_error": 0.756, "cells": 4}, "tauc_gap_ev": {"mean": 3.322, "standard_error": 0.078, "cells": 4}, "mean_coordination": {"mean": 5.788, "standard_error": 0.044, "cells": 6}, "mean_bond_length_angstrom": {"mean": 2.209, "standard_error": 0.002, "cells": 6}, "formation_energy_ev_per_atom": {"mean": -2.875, "standard_error": 0.007, "cells": 6}, "reuss_lower_bound_on_youngs_modulus_gpa": 105.62, "neighbours": {"Hf": {"N": {"number": 2.833, "median_distance_angstrom": 2.117}, "O": {"number": 2.771, "median_distance_angstrom": 2.132}}, "N": {"Hf": {"number": 2.72, "median_distance_angstrom": 2.117}, "Y": {"number": 1.4, "median_distance_angstrom": 2.382}}, "O": {"Hf": {"number": 1.928, "median_distance_angstrom": 2.132}, "Y": {"number": 1.797, "median_distance_angstrom": 2.293}}, "Y": {"N": {"number": 2.188, "median_distance_angstrom": 2.382}, "O": {"number": 3.875, "median_distance_angstrom": 2.293}}}, "spectrum": {"note": "Near and below the gap it includes the defect states that so fast a quench leaves.", "photon_energy_ev": [2.3, 2.8, 3.3, 3.8, 4.3, 4.8, 5.3, 5.8, 6.3], "epsilon_2": [0.0, 0.0, 0.023, 0.418, 1.403, 2.718, 3.889, 4.781, 5.171]}, "notes_on_the_results": {"remarks": ["HSE06's highest filled and lowest empty levels at Γ, which may be a defect's, lie 3.31, 3.37, 3.04, 3.58 eV apart in the cells. It puts the six levels on each side of the gap 0.79 eV further apart, on average, than r²SCAN does.", "Tauc's line is fitted to the cells' mean r²SCAN spectrum of independent electrons, raised by that much, where α is 30,000 to 200,000 cm⁻¹. α first reaches 10,000 cm⁻¹ at 3.55 eV and 100,000 cm⁻¹ at 4.25 eV.", "The cells' own indices are 2.360, 2.310, 2.338, 2.324, and those cells' mean density is 7.860 g/cm³."]}, "run_times": ["melt and quench on the learned potential PET-MAD-S 1.6 (with VASP's single points, to correct its pressure), 6 runs (97 to 102 atoms): 9,296 to 11,703 s each on 4 vCPUs (AMD EPYC).", "r²SCAN+rVV10 relaxation in VASP, 6 runs (97 to 102 atoms): 612 to 9,118 s each on 16 vCPUs (AMD EPYC).", "r²SCAN response to a field in VASP, 4 runs (97 to 102 atoms): 1,287 to 2,889 s each on 16 vCPUs (AMD EPYC, Intel Xeon).", "r²SCAN+rVV10 force constants in VASP, 4 runs (97 to 102 atoms): 733 to 1,263 s each on 16 vCPUs (AMD EPYC).", "r²SCAN+rVV10 elastic constants in VASP, 6 runs (97 to 102 atoms): 1,063 to 1,943 s each on 16 vCPUs (AMD EPYC, Intel Xeon).", "HSE06 levels in VASP, 4 runs (97 to 102 atoms): 367 to 449 s each on 16 vCPUs (AMD EPYC, Intel Xeon).", "r²SCAN optical spectrum in VASP, 4 runs (97 to 102 atoms): 731 to 2,289 s each on 16 vCPUs (AMD EPYC, Intel Xeon)."]}